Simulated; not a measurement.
{"formula": "Sr3Sn2O7", "space_group": "Cmcm", "property": "surface energy and band edges", "of": {"face": "(1 1 1)", "terminations": ["O, with 2 Sr at 0.34 Å beneath it as cut", "O, with Sr at 0.26 Å beneath it as cut"]}, "method": {"name": "r²SCAN on a slab, with HSE06 for the band edges that are marked so", "program": "dft", "known_error": "In our tests on ten faces, ionisation energies were on average 0.4 eV off in HSE06 and 0.8 in r²SCAN, and up to 1.1 and 1.7 too low (MgO), and seven faces' affinities 0.3 and 0.4 eV off on average, and up to 0.9 and 1.2; the surface energy is untested."}, "notes": ["The band edges are the crystal's own, and leave out the face's states in the gap, which either side may hold.", "The cut parts a slightly buckled plane of atoms, and a face that ends in the whole plane can have very different values.", "The cut breaks 24.6 Sr–O (2.53 to 3.06 Å) and 4.7 Sn–O (2.05 to 2.06 Å) bonds per nm², for the two new faces together.", "The slab's two sides differ, so its energy and stress are their means, and any pair of numbers is in the order of the terminations.", "The slab is bare and stoichiometric. A learned potential (PET-OMat) chose its cut and starting positions, from which r²SCAN relaxed it, with its middle held. A reconstruction may have been missed.", "The values leave out spin–orbit coupling.", "The remaining notes are on the crystal's structure and ground state.", "The gap in r²SCAN is typically 20 to 30% too narrow, by our tests."], "values": {"mean_surface_energy_J_per_m2": 1.19, "ionisation_energy_eV": [4.86, 5.19], "electron_affinity_eV": [1.71, 2.04], "ionisation_energy_hse06_eV": [5.58, 5.86], "electron_affinity_hse06_eV": [1.49, 1.77], "filled_surface_states_above_valence_top_eV": 0.35, "empty_surface_states_below_conduction_bottom_eV": 0.64, "mean_tensile_surface_stress_averaged_over_directions_N_per_m": 0.5, "outer_atoms_move_out_from_slab_middle_A": [{"O": -0.03}, {"O": 0.04}]}, "structure": {"cell": {"a": 20.539, "b": 5.798, "c": 5.722}, "sites": [["Sr", "4c", 0, 0.2468, 0.25], ["Sr", "8g", 0.1868, 0.2388, 0.25], ["Sn", "8g", 0.0985, 0.7489, 0.25], ["O", "4c", 0, 0.6832, 0.25], ["O", "8e", 0.0842, 0, 0], ["O", "8e", 0.3897, 0, 0], ["O", "8g", 0.197, 0.8038, 0.25]], "relaxed_in": "r²SCAN", "starting_structure": "a calculated one from the Materials Project", "slab": {"atoms": 120, "thickness_A": 20.0, "surface_cell": {"a": 8.15, "b": 10.67, "gamma": 101.1}}}, "ground_state": {"method": "r²SCAN", "program": "dft", "energy_above_hull_meV_per_atom": 1, "magnetic_order": "none"}, "notes_on_the_results": {"notes": ["Another cut of this face gives 1.17 J/m²."]}, "run_times": {"this_property": ["The learned potential PET-OMat, first guess at the structure, which DFT may not use (24 atoms): 9 s on 4 vCPUs (AMD EPYC).", "The learned potential PET-OMat, screening and relaxations of candidate slabs, 4 runs: from 73 s (at most 128 atoms, 1 face) to 5.8 min (at most 128 atoms, 12 faces) on 16 vCPUs, summing to 10 min.", "r²SCAN relaxation in a fixed cell, 8 runs (cell with vacuum): from 42 s (48 atoms, 9 k-points, 4 steps) to 16 min (120 atoms, 4 k-points, 7 steps) on 16 vCPUs, summing to 39 min.", "r²SCAN single point, 12 runs (cell with vacuum): from 12 s (48 atoms, 6 k-points) to 3.1 min (120 atoms, 6 k-points) on 16 vCPUs, summing to 13 min.", "r²SCAN single point, 4 runs: from 24 s (24 atoms, 40 k-points) to 51 s (48 atoms, 9 k-points, cell with vacuum) on 4 vCPUs, summing to 2.1 min.", "r²SCAN single point with band energies, 4 runs (cell with vacuum): from 2.1 min (72 atoms, 8 k-points, bands at 22 k-points) to 26 min (120 atoms, 6 k-points, bands at 17 k-points) on 16 vCPUs, summing to 36 min.", "r²SCAN single point with band energies (24 atoms, 20 k-points, bands at 1 k-point): 21 s on 4 vCPUs (AMD EPYC).", "HSE06 single point with band energies (24 atoms, 20 k-points, bands at 2 k-points): 68 s on 16 vCPUs (AMD EPYC).", "HSE06 single point, 4 runs (cell with vacuum): from 3.3 min (48 atoms, 9 k-points) to 1.7 h (72 atoms, 4 k-points) on 16 vCPUs, summing to 2.7 h.", "Together these used 70 vCPU-hours.", "These runs were for 4 cuts of its faces together."]}}